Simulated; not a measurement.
{"formula": "Ba3Rh2In", "space_group": "P2_1/c", "property": "plasma frequency and Fermi velocity", "method": {"name": "r²SCAN", "program": "The DFT code and BoltzTraP2 26.3.1", "known_error": "In our tests on 28 metals, its plasma frequencies missed the measured ones by 13% in the median and were mostly too high, most of all in the magnets Fe and FeSn, at 1.7 and 2.6 times the measured."}, "notes": ["BoltzTraP2 interpolated the bands from 4048 irreducible k-points. The sums over the Fermi surface are at 300 K, without spin–orbit coupling. The plasma frequency is Drude's, unscreened. All electrons are taken to have one mean free path λ, which isn't calculated. Correlations that make electrons heavier are left out."], "structure": {"cell": {"a": 9.503, "b": 8.478, "c": 13.424, "beta": 132.54}, "sites": [["Ba", "4e", 0.2096, 0.1567, 0.0519], ["Ba", "4e", 0.2269, 0.0213, 0.7613], ["Ba", "4e", 0.2548, 0.536, 0.8422], ["Rh", "4e", 0.0372, 0.6725, 0.347], ["Rh", "4e", 0.4624, 0.0542, 0.6896], ["In", "4e", 0.325, 0.7606, 0.6021]], "relaxed_in": "r²SCAN", "starting_structure": "a calculated one from the Alexandria database"}, "values": {"plasma_frequency_eV": 1.23, "rms_fermi_velocity_1e5_m_per_s": 2.12, "resistivity_times_mean_free_path_1e-16_ohm_m2": 74.2, "lowest_plasma_frequency_eV": 1.09, "highest_plasma_frequency_eV": 1.38, "resistivity_times_mean_free_path_along_best_axis_1e-16_ohm_m2": 59.3, "resistivity_times_mean_free_path_along_worst_axis_1e-16_ohm_m2": 89.7}, "ground_state": {"method": "r²SCAN", "program": "dft", "energy_above_hull_meV_per_atom": 38, "magnetic_order": "none"}, "notes_on_the_results": {"notes": ["The plasma frequency is 1.38 eV at 11° from the normal to the ab plane, 1.19 along b and 1.09 at 11° from a, with a root mean square of 1.23. On their own k-mesh, these sums have 0.42 states per eV and atom at the Fermi level.", "The resistivity times λ is 59.3 × 10⁻¹⁶ Ω m² at 6° from the normal to the ab plane, 80.4 along b and 89.7 at 6° from a, with a harmonic mean of 74.2."]}, "run_times": {"this_property": ["r²SCAN single point with band energies, 17 runs (24 atoms, 54 k-points): from 86 s (bands at 320 k-points) to 7.2 min (bands at 675 k-points) on 16 vCPUs, summing to 67 min.", "BoltzTraP2, band interpolation and Boltzmann transport, 5 runs (24 atoms): from 2 s (10 bands, 33 irreducible k-points) to 10 s (11 bands, 1,464 irreducible k-points) on 4 vCPUs (AMD EPYC), summing to 22 s.", "BoltzTraP2, band interpolation and Boltzmann transport (24 atoms, 11 bands, 4,048 irreducible k-points): 38 s on 32 vCPUs (AMD EPYC).", "Together these used 18 vCPU-hours."]}}